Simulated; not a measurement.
{"formula": "ZnBeTe2", "space_group": "Cm", "property": "band gap under pressure", "method": {"name": "r²SCAN+rVV10, from cells of slightly less and more volume with the shape and atoms relaxed, at 0 K", "program": "dft", "known_error": "In our tests of r²SCAN on nine mostly stiff crystals without moments, the gap's dE/d ln V was on average 1.0 eV from the measured one and its dE/dP 7 meV per GPa, though a soft crystal's error per GPa can be many times that."}, "notes": ["The slopes leave out spin–orbit coupling, which can change them.", "The remaining notes are on the crystal's structure and ground state.", "The gap in r²SCAN+rVV10 is typically 20 to 30% too narrow, by our tests.", "With spin–orbit coupling a gap in r²SCAN+rVV10 is usually too narrow, so it needn't be nearer the real one than the gap without."], "caution": "Some of these results are doubtful; see the notes after them.", "structure": {"cell": {"a": 15.374, "b": 4.125, "c": 7.168, "beta": 117.48}, "sites": [["Zn", "2a", 0, 0, 0], ["Zn", "2a", 0.2434, 0, 0.9112], ["Be", "2a", 0.4943, 0, 0.4907], ["Be", "2a", 0.7498, 0, 0.418], ["Te", "2a", 0.0524, 0, 0.7021], ["Te", "2a", 0.3114, 0, 0.3216], ["Te", "2a", 0.568, 0, 0.2485], ["Te", "2a", 0.8093, 0, 0.7967]], "relaxed_in": "r²SCAN+rVV10", "starting_structure": "a calculated one from the Alexandria database"}, "values": {"gap_slope_with_pressure_meV_per_GPa": -23.4, "gap_slope_with_log_volume_eV": 1.31, "least_direct_gap_slope_with_log_volume_eV": -0.49, "hydrostatic_bulk_modulus_GPa": 55.9}, "ground_state": {"method": "r²SCAN+rVV10", "program": "dft", "energy_above_hull_meV_per_atom": 27, "band_gap_eV": 2.11, "band_gap_with_spin_orbit_eV": 1.85, "magnetic_order": "none"}, "notes_on_the_results": {"notes": ["With 2% less and more volume (steps of 0.02 in ln V), and the shape and atoms relaxed, the pressure changes by +1.17 and −1.07 GPa, which is a bulk modulus of 55.9 GPa. Each 1% of volume changes a by 0.33%, b by 0.36% and c by 0.32%, and the angles too.", "The r²SCAN+rVV10 gap changes by −28 meV when squeezed and by +25 meV when stretched, so dE/d ln V is 1.31 eV and dE/dP is −23.4 meV per GPa.", "The least direct gap changes by +8 meV when squeezed and by −11 meV when stretched, so its dE/d ln V is −0.49 eV and its dE/dP is 8.8 meV per GPa.", "A slope of under 1 eV in the volume is within the method's error, so even its sign is unsure."]}, "run_times": {"this_property": ["r²SCAN+rVV10 relaxation in a fixed cell, 7 runs (8 atoms, 192 k-points): from 11 s (1 step) to 23 s (4 steps) on 16 vCPUs (AMD EPYC), summing to 1.9 min.", "r²SCAN+rVV10 single point with band energies, 3 runs (8 atoms, 48 k-points, bands at 36 k-points): 12 to 13 s each on 4 vCPUs (AMD EPYC), summing to 38 s.", "Together these used 32 vCPU-minutes."]}}